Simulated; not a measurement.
{"formula": "Rb2TiCl6", "space_group": "Fm-3m", "property": "refractive index and optical absorption", "method": {"name": "r²SCAN+rVV10 by independent particles, moved to HSE06's gap, without excitons, local fields, phonons or spin–orbit coupling", "program": "dft", "known_error": "In our tests on 54 crystals with direct gaps over 1.2 eV, it missed the refractive index measured below the gap by 3% on average, while Abbe numbers were about a quarter too high, and absorption near the edge was often only half the measured."}, "notes": ["The onsets share the error of HSE06's gap. We have no test on such crystals, and in our tests on other compounds of early transition metals HSE06 was usually wider than the measured gap, mostly an edge of absorption, by 0.4 to 1.0 eV.", "The remaining notes are on the crystal's structure and ground state.", "The gap of a halide in r²SCAN+rVV10 is typically 25 to 35% too narrow, by our tests."], "structure": {"cell": {"a": 9.847}, "sites": [["Rb", "8c", 0.25, 0.25, 0.25], ["Ti", "4a", 0, 0, 0], ["Cl", "24e", 0.2384, 0, 0]], "relaxed_in": "r²SCAN+rVV10", "starting_structure": "a measured one from the Crystallography Open Database"}, "values": {"refractive_index_at_long_wavelengths": 1.88, "electronic_permittivity": 3.54, "refractive_index_at_589_nm": 1.96, "abbe_number": 14, "onset_of_direct_absorption_at_1_per_μm_eV": 3.61, "onset_above_band_gap_eV": 0.15, "onset_of_direct_absorption_at_10_per_μm_eV": 3.81, "direct_absorption_at_589_nm_per_μm": 0, "efficiency_of_an_ideal_solar_cell_0.5_μm_thick_by_direct_absorption_percent": 0.9}, "ground_state": {"method": "r²SCAN+rVV10", "program": "dft", "energy_above_hull_meV_per_atom": 0, "magnetic_order": "none"}, "notes_on_the_results": {"notes": ["Every transition is moved up by 1.05 eV, which makes the least direct gap 3.48 eV, as in HSE06. The band gap in HSE06 is 3.45 eV, and without phonons nothing is absorbed between the two.", "The transition across r²SCAN+rVV10's least direct gap, at X, is forbidden or nearly so: its Kane energy 2|p|²/m is under 0.01 eV. The first transition at that point whose mean Kane energy is 1 eV or more lies 0.50 eV higher.", "Up to 10 eV, the mean ε₂, smoothed, has peaks of 5.6 at 4.0 eV, 3.7 at 4.4 eV, 4.3 at 5.9 eV and 3.2 at 7.5 eV."]}, "run_times": {"this_property": ["HSE06 single point (9 atoms, 4×4×4 k-mesh): 13 s on 16 vCPUs (AMD EPYC).", "r²SCAN+rVV10 single point with independent-particle optics, 2 runs (9 atoms, 4×4×4 k-mesh): 10 s (1 k-point for the optics, 22 empty bands) and 35 s (49 empty bands) on 4 vCPUs (AMD EPYC).", "Together these used 6.5 vCPU-minutes."]}}